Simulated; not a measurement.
{"formula": "Gd5Ir2", "space_group": "C2/c", "property": "surface energy and work function", "of": {"face": "(1 1 0)", "termination": "Gd, with Ir at 0.96 Å beneath it as cut"}, "method": {"name": "r²SCAN on a slab", "program": "dft", "known_error": "In our r²SCAN tests on four faces of Fe and Ni, work functions were 0.25 to 1.0 eV too low, and Fe's mean surface energy matched measurement; other magnets' are untested."}, "notes": ["The slab was started in the crystal's magnetic order, and no other was tried at the face.", "The surface stress is rough: in our test on one face of a metal, it went from 0.8 to 1.9 N/m with the mesh and the thickness.", "The moments are sizes, for each element's outermost atoms, however deep those lie. Each is within a sphere whose radius is about 0.4 of its atom's shortest bond, so a change in that bond at the face changes the value by that alone.", "The cut breaks 14.4 Gd–Gd (3.61 to 3.71 Å) and 9.6 Gd–Ir (2.84 to 3.12 Å) bonds per nm², for the two new faces together.", "The slab is bare and stoichiometric. A learned potential (PET-OMat, with Tb for Gd) chose its cut and starting positions, from which r²SCAN relaxed it. A reconstruction may have been missed, and no other thickness was tried.", "The values leave out spin–orbit coupling.", "The remaining notes are on the crystal's structure and ground state.", "r²SCAN can choose the wrong magnetic order in a metal."], "caution": "The crystal's structure or ground state is in some doubt; see the notes after the results.", "values": {"surface_energy_J_per_m2": 1.12, "work_function_eV": 2.98, "tensile_surface_stress_averaged_over_directions_N_per_m": 0.8, "outer_atoms_move_out_from_slab_middle_A": {"Gd": -0.35}, "moment_within_spheres_of_topmost_atoms_μB": {"Gd": 7.21}, "their_moment_within_spheres_in_the_crystal_μB": {"Gd": 7.19}}, "structure": {"cell": {"a": 16.251, "b": 6.543, "c": 7.175, "beta": 97.27}, "sites": [["Gd", "4e", 0, 0.0699, 0.25], ["Gd", "8f", 0.0931, 0.3896, 0.9184], ["Gd", "8f", 0.2167, 0.0703, 0.315], ["Ir", "8f", 0.1129, 0.2119, 0.575]], "relaxed_in": "r²SCAN", "starting_structure": "a calculated one from the Open Quantum Materials Database", "slab": {"atoms": 56, "thickness_A": 12.1, "surface_cell": {"a": 7.18, "b": 17.52, "gamma": 96.7}}}, "ground_state": {"method": "r²SCAN", "program": "dft", "energy_above_hull_meV_per_atom": 0, "magnetic_order": "antiferromagnetic", "kind_of_order_is_decided_in_this_method": false}, "notes_on_the_results": {"notes": ["The remaining notes are on the crystal's structure and ground state.", "The magnetic order is undecided, since the lowest states are too close to rank with confidence."]}, "run_times": {"this_property": ["The learned potential PET-OMat, first guess at the structure, which DFT may not use (28 atoms): 9 s on 4 vCPUs (AMD EPYC).", "The learned potential PET-OMat, screening and relaxations of candidate slabs, 3 runs (at most 96 atoms): from 44 s (1 face) to 2.8 min (12 faces) on 16 vCPUs (Intel Xeon), summing to 4.5 min.", "r²SCAN relaxation in a fixed cell, 3 runs (spin-polarised, cell with vacuum): from 3.1 min (56 atoms, 18 k-points, 5 steps) to 8.3 min (28 atoms, 36 k-points, 5 steps) on 16 vCPUs, summing to 16 min.", "r²SCAN relaxation in a fixed cell (56 atoms, 18 k-points, spin-polarised, cell with vacuum, 16 steps): 44 min on 32 vCPUs (Intel Xeon).", "r²SCAN single point, 6 runs (spin-polarised): from 2.0 min (28 atoms, 360 k-points) to 11 min (56 atoms, 36 k-points, cell with vacuum) on 16 vCPUs, summing to 49 min.", "r²SCAN single point (56 atoms, 36 k-points, spin-polarised, cell with vacuum): 15 min on 32 vCPUs (Intel Xeon).", "Together these used 50 vCPU-hours.", "These runs were for 4 cuts of its faces together."]}}